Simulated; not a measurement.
{"formula": "Y4CN", "space_group": "Imma", "property": "surface energy and work function", "of": {"face": "(0 1 1)", "termination": "half a plane of C, with 3 Y at 1.52 Å beneath it as cut"}, "method": {"name": "r²SCAN on a slab", "program": "dft", "known_error": "In our r²SCAN tests, work functions were 0.2 eV too low on average and up to 0.7 (37 faces of 16 crystals), and five elements' mean surface energies within 21% of measurement; compounds' are untested."}, "notes": ["The surface stress is rough: in our test on one face of a metal, it went from 0.8 to 1.9 N/m with the mesh and the thickness.", "The cut leaves half of one plane on each side, and a face that ends in a whole plane can have very different values.", "The slab is bare and stoichiometric. A learned potential (PET-OMat) chose its cut and starting positions, from which r²SCAN relaxed it. A reconstruction may have been missed, and no other thickness was tried."], "structure": {"cell": {"a": 7.167, "b": 7.223, "c": 10.144}, "sites": [["Y", "8h", 0, 0.0175, 0.2427], ["Y", "8i", 0.2364, 0.25, 0.0074], ["C", "4a", 0, 0, 0], ["N", "4c", 0.25, 0.25, 0.25]], "relaxed_in": "r²SCAN", "starting_structure": "a calculated one from the Alexandria database", "slab": {"atoms": 48, "thickness_A": 11.8, "surface_cell": {"a": 7.18, "b": 12.42, "gamma": 89.8}}}, "values": {"surface_energy_J_per_m2": 1.47, "work_function_eV": 3.95, "tensile_surface_stress_averaged_over_directions_N_per_m": 0.3, "outer_atoms_move_out_from_slab_middle_A": {"C": -0.51}}, "ground_state": {"method": "r²SCAN", "program": "dft", "energy_above_hull_meV_per_atom": 40, "magnetic_order": "none"}, "notes_on_the_results": {"notes": ["The cut breaks 13.4 Y–Y (3.61 Å) and 6.7 Y–C (2.47 to 2.48 Å) bonds per nm², for the two new faces together.", "Another cut of this face gives 1.49 J/m², as the mean of its two sides."]}, "run_times": {"this_property": ["The learned potential PET-OMat, first guess at the structure, which DFT may not use (12 atoms): 10 s on 4 vCPUs (Intel Xeon).", "The learned potential PET-OMat, screening and relaxations of candidate slabs, 3 runs (at most 112 atoms): from 29 s (1 face) to 2.5 min (12 faces) on 16 vCPUs, summing to 4.2 min.", "r²SCAN relaxation in a fixed cell, 5 runs (cell with vacuum): from 25 s (24 atoms, 36 k-points, 5 steps) to 4.4 min (48 atoms, 18 k-points, 6 steps) on 16 vCPUs, summing to 7.5 min.", "r²SCAN single point, 7 runs: from 16 s (12 atoms, 832 k-points) to 3.5 min (24 atoms, 480 k-points) on 16 vCPUs, summing to 9.8 min.", "r²SCAN single point, 3 runs: from 97 s (12 atoms, 768 k-points) to 8.1 min (24 atoms, 64 k-points, cell with vacuum) on 4 vCPUs, summing to 14 min.", "Together these used 6.7 vCPU-hours.", "These runs were for 5 cuts of its faces together."]}}